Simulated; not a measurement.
{"formula": "Cr3SBr4Cl3", "space_group": "P3m1", "property": "effective masses", "method": {"name": "r²SCAN+U+rVV10 without spin–orbit coupling or phonons, as the bare bands' conductivity masses, averaged over each edge's carriers at 300 K", "program": "The DFT code and BoltzTraP2 26.3.1"}, "notes": ["A carrier's mass is the harmonic mean over directions.", "The distance to the next band is the least at one k-point, among the states within 0.1 eV of the edge.", "A density-of-states mass is that of one band with both spins which would hold as many carriers.", "The moments are held in their order, which a real crystal may have lost at 300 K. Another order, even of nearly the same energy, can halve or double a heavy mass.", "These masses can depend strongly on the U, and with the same U two codes differed by a quarter in one of our tests. Real carriers in such a crystal may hop as small polarons, which are left out.", "The remaining notes are on the crystal's structure and ground state.", "In our tests on five chlorides and bromides, the gap in r²SCAN with a U was up to 1.5 eV too narrow.", "r²SCAN+U+rVV10 can choose the wrong magnetic order, or give one to a crystal that really has none."], "caution": "Some of these results are doubtful; see the notes after them.", "structure": {"cell": {"a": 7.103, "c": 5.898}, "sites": [["Cr", "3d", 0.1639, 0.8361, 0], ["S", "1a", 0, 0, 0.2093], ["Br", "1b", "1/3", "2/3", 0.7366], ["Br", "3d", 0.8355, 0.1645, 0.7511], ["Cl", "3d", 0.4916, 0.5084, 0.2153]], "relaxed_in": "r²SCAN+U+rVV10 (U = 1 eV on Cr)", "starting_structure": "a calculated one, made by putting other elements into a structure from the Materials Project or the Crystallography Open Database and relaxing it with the learned potential PET-OMat"}, "values": {"electron_mass_mₑ": 1.7, "electron_masses_by_direction_mₑ": {"in the ab plane": 1.3, "along c": 5.3}, "electron_density_of_states_mass_mₑ": 4.2, "effective_density_of_conduction_states_at_300_K_per_cm3": 2.2e+20, "conduction_bottom_at": "L", "distance_to_the_next_conduction_band_of_its_spin_eV": 0.0, "distance_to_the_conduction_bottom_of_the_other_spin_eV": 1.06, "hole_mass_mₑ": 6.8, "hole_masses_by_direction_mₑ": {"in the ab plane": 5.7, "along c": 10}, "hole_density_of_states_mass_mₑ": 5.1, "effective_density_of_valence_states_at_300_K_per_cm3": 2.9e+20, "valence_top_at": "K", "distance_to_the_next_valence_band_of_its_spin_eV": 0.0, "distance_to_the_valence_top_of_the_other_spin_eV": 0.27}, "ground_state": {"method": "r²SCAN+U+rVV10", "program": "dft", "energy_above_hull_meV_per_atom": 30, "magnetic_order": "ferromagnetic"}, "notes_on_the_results": {"on_the_method": {"known_error": "We have no test on magnets or on bands as narrow as its holes', whose masses depend strongly on the functional and the U, and whose real carriers often hop as small polarons."}}, "run_times": {"this_property": ["r²SCAN+U+rVV10 single point with band energies, 7 runs (11 atoms, 216 k-points, spin-polarised): from 19 s (bands at 1 k-point) to 86 s (bands at 320 k-points) on 16 vCPUs, summing to 4.4 min.", "BoltzTraP2, band interpolation and Boltzmann transport (11 atoms, 10 bands, 481 irreducible k-points): 17 s on 4 vCPUs (AMD EPYC).", "Together these used 72 vCPU-minutes."]}}